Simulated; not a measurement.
{"formula": "Co5(HPO4)2(PO4)2·4H2O", "space_group": "C2/c", "property": "Bader charges", "method": {"name": "r²SCAN+U (U = 2.3 eV on Co), with Bader's analysis of the density", "program": "our DFT code", "known_error": "In our tests on over 100 crystals, our DFT code's and VASP's mean charges of an element differed by 0.01 e in the median, and by about 0.3 e at most, in perchlorates, where our DFT code's match a calculation with all the electrons."}, "notes": ["Sites are numbered by element in the order of the structure's list, and are given only where an element's atoms differ by 0.05 e or more.", "A Bader charge is not an oxidation state: in a salt it's usually smaller, and in an alloy it also counts how the atoms share the space.", "Our own script averages the atoms' charges, and gives any maximum of the density on a bond between two like atoms of a non-metal or metalloid to those atoms.", "The remaining notes are on the crystal's structure and ground state.", "In our tests on oxides, the gap in r²SCAN with a U missed measured ones by 0.5 eV on average, and was about as often too wide as too narrow.", "r²SCAN+U can choose the wrong magnetic order, or give one to a crystal that really has none."], "structure": {"cell": {"a": 17.268, "b": 8.925, "c": 9.293, "beta": 96.52}, "sites": [["Co", "4e", 0, 0.1007, 0.25], ["Co", "8f", 0.1751, 0.0232, 0.8697], ["Co", "8f", 0.1843, 0.4145, 0.8136], ["H", "8f", 0.0237, 0.2788, 0.0156], ["H", "8f", 0.0364, 0.4387, 0.8567], ["H", "8f", 0.067, 0.4121, 0.2809], ["H", "8f", 0.2018, 0.3726, 0.5229], ["H", "8f", 0.2357, 0.1493, 0.5905], ["P", "8f", 0.083, 0.1789, 0.592], ["P", "8f", 0.1611, 0.2598, 0.1286], ["O", "8f", 0.0103, 0.2855, 0.5809], ["O", "8f", 0.0743, 0.2656, 0.1605], ["O", "8f", 0.0781, 0.0657, 0.7134], ["O", "8f", 0.0805, 0.4943, 0.3494], ["O", "8f", 0.0836, 0.1044, 0.4433], ["O", "8f", 0.1563, 0.2739, 0.6334], ["O", "8f", 0.1643, 0.2334, 0.9646], ["O", "8f", 0.2024, 0.1299, 0.2159], ["O", "8f", 0.2033, 0.406, 0.1744], ["O", "8f", 0.2407, 0.4251, 0.469]], "relaxed_in": "r²SCAN+U (U = 2.3 eV on Co)", "starting_structure": "a calculated one from the Materials Project"}, "values": {"mean_charges_e": {"Co": 1.49, "H": 0.65, "P": 3.88, "O": -1.47}, "charges_of_unlike_sites_e": {"O1": -1.48, "O2": -1.52, "O3": -1.52, "O4": -1.27, "O5": -1.54, "O6": -1.53, "O7": -1.53, "O8": -1.52, "O9": -1.54, "O10": -1.27}, "mean_basin_volumes_Å3": {"Co": 9.6, "H": 1.4, "P": 2.8, "O": 14.1}}, "ground_state": {"method": "r²SCAN+U", "program": "our DFT code", "energy_above_hull_meV_per_atom": 0, "magnetic_order": "ferrimagnetic"}, "run_times": {"this_property": ["Our DFT code, r²SCAN+U single point with Bader charges (78 atoms, 72 k-points, spin-polarised): 4.6 min on 16 vCPUs (AMD EPYC)."]}}